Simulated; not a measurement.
{"formula": "Ti6MoZn5", "space_group": "Cmmm", "property": "electric field gradients and quadrupole couplings", "method": {"name": "r²SCAN", "program": "dft", "known_error": "In our tests on 74 crystals, 83 quadrupole couplings of various elements lay typically 10% from the measured ones, and within 25% four times in five, though small ones can be far off."}, "notes": ["The gradients are for atoms at rest. Vzz is the tensor's principal value of largest size. A coupling is the size of eQVzz/h, for the isotope's tabulated quadrupole moment Q (Stone, IAEA, INDC(NDS)-0833, 2021). A site's number counts its element's sites in the structure's order."], "caution": "Some of these results are doubtful; see the notes after them.", "structure": {"cell": {"a": 4.45, "b": 13.294, "c": 6.232}, "sites": [["Ti", "4k", 0, 0, 0.2486], ["Ti", "8n", 0, 0.3349, 0.2464], ["Mo", "2b", 0.5, 0, 0], ["Zn", "2c", 0.5, 0, 0.5], ["Zn", "4i", 0, 0.1635, 0], ["Zn", "4j", 0, 0.1685, 0.5]], "relaxed_in": "r²SCAN", "starting_structure": "a calculated one from the Alexandria database"}, "values": {"sites": {"Ti1": {"Vzz_1e21_V_per_m2": -2.12, "asymmetry": 0.78, "isotope": "49Ti", "quadrupole_coupling_size_MHz": 12.7, "highest_NQR_line_MHz": 2.53}, "Ti2": {"Vzz_1e21_V_per_m2": -1.56, "asymmetry": 0.15, "isotope": "49Ti", "quadrupole_coupling_size_MHz": 9.32, "highest_NQR_line_MHz": 1.99}, "Mo": {"Vzz_1e21_V_per_m2": -1.28, "asymmetry": 0.6, "isotope": "95Mo", "quadrupole_coupling_size_MHz": 0.68, "highest_NQR_line_MHz": 0.192}, "Zn1": {"Vzz_1e21_V_per_m2": -2.43, "asymmetry": 0.44, "Vzz_axis": "along c", "isotope": "67Zn", "quadrupole_coupling_size_MHz": 7.18, "highest_NQR_line_MHz": 2.08}, "Zn2": {"Vzz_1e21_V_per_m2": 1.16, "asymmetry": 0.36, "Vzz_axis": "along c", "isotope": "67Zn", "quadrupole_coupling_size_MHz": 3.41, "highest_NQR_line_MHz": 0.999}, "Zn3": {"Vzz_1e21_V_per_m2": 0.13, "asymmetry": 0.27, "Vzz_axis": "along b", "isotope": "67Zn", "quadrupole_coupling_size_MHz": 0.375, "highest_NQR_line_MHz": 0.111}}}, "ground_state": {"method": "r²SCAN", "program": "dft", "energy_above_hull_meV_per_atom": 12, "magnetic_order": "none"}, "notes_on_the_results": {"notes": ["At Zn3, a coarser mesh of k-points changes the gradient by 5%.", "At Ti1, Ti2 and Mo, a coarser mesh of k-points may change the gradient by up to a quarter, or by 0.04 × 10²¹ V/m² where it is small."]}, "run_times": {"this_property": ["r²SCAN single point with electric field gradients (12 atoms, 1,050 k-points): 25 s on 16 vCPUs (AMD EPYC).", "r²SCAN single point with electric field gradients (12 atoms, 480 k-points): 39 s on 4 vCPUs (AMD EPYC).", "Together these used 9.3 vCPU-minutes."]}}